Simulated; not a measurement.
{"formula": "ThAuSi", "space_group": "P-6m2", "property": "electric field gradients and quadrupole couplings", "method": {"name": "r²SCAN", "program": "dft", "known_error": "These runs use's own PAW data, which differ from the ground state's."}, "notes": ["The gradients are for atoms at rest. Vzz is the tensor's principal value of largest size. A coupling is the size of eQVzz/h, for the isotope's tabulated quadrupole moment Q (Stone, IAEA, INDC(NDS)-0833, 2021).", "Spin–orbit coupling is left out, which can move the gradients at and beside Th and Au. In our tests it moved some heavy elements' by next to nothing, and Bi's in Bi₂Se₃ by over half.", "We haven't compared a gradient at Th with measurement, so the known error doesn't cover it."], "caution": "Some of these results are doubtful; see the notes after them.", "values": {"sites": {"Th": {"Vzz_1e21_V_per_m2": 5.38, "asymmetry": 0.0, "isotope": "229Th", "quadrupole_coupling_size_MHz": 405, "highest_NQR_line_MHz": 121}, "Au": {"Vzz_1e21_V_per_m2": 11.7, "asymmetry": 0.0, "Vzz_axis": "along c", "isotope": "197Au", "quadrupole_coupling_size_MHz": 155, "highest_NQR_line_MHz": 77.3}, "Si": {"Vzz_1e21_V_per_m2": -1.65, "asymmetry": 0.0}}}, "structure": {"cell": {"a": 4.285, "c": 4.202}, "sites": [["Th", "1a", 0, 0, 0], ["Au", "1d", "1/3", "2/3", 0.5], ["Si", "1f", "2/3", "1/3", 0.5]], "relaxed_in": "r²SCAN", "starting_structure": "a measured one from the Crystallography Open Database"}, "ground_state": {"method": "r²SCAN", "program": "dft", "energy_above_hull_meV_per_atom": 0, "magnetic_order": "none"}, "notes_on_the_results": {"notes": ["By Löwdin's projections in the DFT code, Au's d orbitals hold 9.44 electrons, and dxy + dx²−y² − (dxz + dyz)/2 − dz² is −0.06, with z along the axis of Vzz. These counts move charge from anions to cations, so they compare only between sites with like neighbours, and to about 0.03 electron. A positive imbalance makes Vzz more positive, but uneven p orbitals, which aren't counted, often outweigh it.", "The gradient at Au is less sure than the known error says. Those of linear gold(I) were 11 to 38% too small, and those of square-planar gold(III) up to 1.9 mm/s off, most of all where the measured one is near zero.", "At Th and Si, a coarser mesh of k-points may change the gradient by up to a quarter, or by 0.04 × 10²¹ V/m² where it is small."]}, "run_times": {"this_property": ["r²SCAN single point with electric field gradients (3 atoms, 18,252 k-points): 74 s on 4 vCPUs (Intel Xeon).", "r²SCAN single point with electric field gradients on a coarser k-mesh as a check (3 atoms, 7,220 k-points): 24 s on 4 vCPUs (Intel Xeon).", "r²SCAN single point (3 atoms, 16×16×16 k-mesh): 21 s on 4 vCPUs (AMD EPYC).", "Together these used 7.9 vCPU-minutes."]}}